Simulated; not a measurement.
{"formula": "Mg2ZnS3", "space_group": "Cc", "property": "Bader charges", "method": {"name": "r²SCAN, with Bader's analysis of the density", "program": "our DFT code", "known_error": "In our tests on over 100 crystals, our DFT code's and VASP's mean charges of an element differed by 0.01 e in the median, and by about 0.3 e at most, in perchlorates, where our DFT code's match a calculation with all the electrons."}, "notes": ["Sites are numbered by element in the order of the structure's list, and are given only where an element's atoms differ by 0.05 e or more.", "A Bader charge is not an oxidation state: in a salt it's usually smaller, and in an alloy it also counts how the atoms share the space.", "Our own script averages the atoms' charges, and gives any maximum of the density on a bond between two like atoms of a non-metal or metalloid to those atoms.", "The remaining notes are on the crystal's structure and ground state.", "The gap in r²SCAN is typically 20 to 30% too narrow, by our tests."], "structure": {"cell": {"a": 6.821, "b": 11.833, "c": 6.811, "beta": 109.32}, "sites": [["Mg", "4a", 0, 0.0836, 0], ["Mg", "4a", 0.001, 0.2529, 0.5003], ["Zn", "4a", 0.0017, 0.4187, 0.0016], ["S", "4a", 0.3662, 0.4156, 0.1202], ["S", "4a", 0.3795, 0.2439, 0.6211], ["S", "4a", 0.3816, 0.0777, 0.1346]], "relaxed_in": "r²SCAN", "starting_structure": "a calculated one from the Alexandria database"}, "values": {"mean_charges_e": {"Mg": 1.67, "Zn": 0.97, "S": -1.44}, "charges_of_unlike_sites_e": {"S1": -1.5, "S2": -1.5, "S3": -1.32}, "mean_basin_volumes_Å3": {"Mg": 6.3, "Zn": 13.5, "S": 34.5}}, "ground_state": {"method": "r²SCAN", "program": "our DFT code", "energy_above_hull_meV_per_atom": 31, "magnetic_order": "none"}, "run_times": {"this_property": ["Our DFT code, r²SCAN single point with Bader charges (12 atoms, 180 k-points): 25 s on 4 vCPUs (AMD EPYC)."]}}